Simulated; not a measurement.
{"formula": "SnO2", "space_group": "P4_2/mnm", "property": "point defect", "of": {"defect": "Zr on Sn's site"}, "method": {"name": "HSE06 supercell at one k-point, with the atoms relaxed from where r²SCAN left them after a search in PBEsol, and corrected for its size, with r²SCAN's changes of energy in a larger supercell of 144 atoms", "program": "VASP 6.6.1, with our DFT code for the band gap and the permittivities, and pydefect 0.10.1 for the correction", "known_error": "Twelve levels of V to Ni in five semiconductors, none an oxide or halide, lay 0.2 eV too near the valence band on average and up to 0.75; those tests had no larger supercell, no relaxation in the hybrid and no 4d or 5d guest. This method failed a later check on impurities of many sorts, though it would have passed without the cases in Ge. It missed 11 of 52 measured levels, and we allowed at most a fifth. With each missed one put at a band edge, it was off by 17% of the gap on average, and a guess of mid-gap by 24%. That leaves out 54 more, which it hadn't settled or hadn't been run for. Of the 33 in hosts other than Ge it missed 2, and was off by 9%, against that guess's 24%."}, "notes": ["Charges from +2 to −2 were calculated, in a supercell of 72 atoms whose images lie 9.5 Å apart. There, at one mean-value k-point, away from Γ, VASP relaxed 19 defect structures with PBEsol, and then, with r²SCAN, the best at each charge that the defect held. A relaxation stops, often at its first step in the second functional, once it is predicted to gain under 4 meV more in the first or 8 meV in the second, and that gain is counted. One that runs out of steps may have up to 50 meV left. The size correction (after Kumagai and Oba) uses a static permittivity of 9.6 to 11.9 by axis.", "Where Zr has a partly filled d or f shell, its levels are less sure, since its starting structures and spins come from semilocal functionals, and a hybrid too can misplace such a shell.", "An electron that might trap itself beside it wasn't sought. Only the nearest neighbours are listed, so longer bonds may be left out.", "The remaining notes are on the crystal's structure and ground state.", "The gap of an oxide of Zn, Cd, In or tetravalent Sn in r²SCAN is often half the real one."], "caution": "Some of these results are doubtful; see the notes after them.", "values": {"host_band_gap_eV": 2.84, "stable_charges": [0], "further_charges_may_be_stable": true, "transition_levels": []}, "structure": {"cell": {"a": 4.76, "c": 3.201}, "sites": [["Sn", "2a", 0, 0, 0], ["O", "4f", 0.3059, 0.3059, 0]], "relaxed_in": "r²SCAN", "starting_structure": "a measured one from the Crystallography Open Database"}, "ground_state": {"method": "r²SCAN", "program": "our DFT code", "energy_above_hull_meV_per_atom": 0, "magnetic_order": "none"}, "notes_on_the_results": {"notes": ["VASP then relaxed the perfect cell and three of the defect's structures in HSE06, on the same lattice. The perfect cell's atoms hardly moved. The valence-band top is the perfect cell's highest level, moved by r²SCAN's step from its k-point to the true top, and the gap of 2.8 eV is HSE06's by our DFT code. These values leave out spin–orbit coupling, which hardly changes the ground state's gap.", "The study in r²SCAN has these doubts. A hole traps itself beside it by 0.25 eV, and in the perfect crystal by 0.19 eV, so the defect hardly binds it, and the energy and levels at a charge of +1 aren't counted. The hybrid started only from its structures, so a level beside a charge of +1 isn't settled here either.", "With r²SCAN, VASP also relaxed the states that are stable or nearly so in a larger supercell, of 144 atoms whose images lie 13.5 Å apart, and corrected them likewise. That changed their energies by +0.02 eV at +1 and 0.00 eV at 0. HSE06 wasn't run in that cell, and its energies at those charges are given the same changes.", "The defect is neutral at every Fermi level, with no level found in the gap. No positive state was found to be stable in the gap (though the crossing (+1/0) lies only 0.03 eV inside the valence band). No negative state was found to be stable in the gap.", "Counting from the valence-band top, the study from r²SCAN's energies, in the same gap, has (+1/0) at 0.25 eV. That study's energy at a charge of +1 isn't plain r²SCAN's, whose self-interaction tends to spread a carrier. The trapped hole's energy is taken from its orbital, as calculated in the same structure without that carrier. Not all of that study's levels are settled.", "At a charge of 0, it has 6 O at 2.09 Å, where Sn had 6 O at 2.06 Å.", "At a charge of +2 it can rearrange, but the best such structure that was found misses being stable by 0.25 eV where it comes nearest: it has 6 O at 1.96 to 2.25 Å, where Sn had 6 O at 2.06 Å, and lies 0.4 Å off the site, and one O atom has moved 1.1 Å off its site, and two O have formed a bond of 1.48 Å.", "The defect's own relaxation in HSE06 gained 0.04 eV at +2, 0.02 eV at +1 and 0.00 eV at 0.", "HSE06 often makes so wide a gap too narrow, by a few tenths of an eV or, in the widest, by over 2 eV, so levels may lie further from one edge or both than is given, and one just inside the true gap may be missed.", "The functionals r²SCAN and HSE06 agree that this defect stays neutral, with no donor or acceptor level. Further charges may be stable in HSE06. These results aren't independent: the hybrid starts from r²SCAN's structures and spins and tries no other charge, and r²SCAN takes HSE06's band edges. The defect wasn't calculated in DD-RSH-CAM.", "Across a series of dopants on Sn's site in this crystal, r²SCAN, HSE06 and DD-RSH-CAM only partly agree on the trend of the levels that all three give as values. Among 12 dopants, 15 pairs of those levels have the same charges and lie at least 5% of the gap apart in some functional, and all three put 10 of these pairs in the same order. That leaves out any level that one of them doesn't settle, on which they may agree less. On whether a dopant can turn positive, negative, both or neither anywhere in the gap, they agree for 8 of the 12 whose stable charges all three give."]}, "run_times": {"this_property": ["Our DFT code, r²SCAN single point (6 atoms, 175 k-points): 2 s on 4 vCPUs (AMD EPYC).", "Our DFT code, HSE06 single point (6 atoms, 175 k-points): 9 s on 16 vCPUs (AMD EPYC).", "Our DFT code, r²SCAN single point with band energies (6 atoms, 250 k-points, bands at 4 k-points): 5 s on 4 vCPUs (AMD EPYC).", "Our DFT code, r²SCAN DFPT Γ-point phonons, permittivity and Born charges with their ground state (6 atoms, 192 k-points, further k-points of its own for the field's response): 4 s on one H100 GPU.", "pydefect, finite-size charge corrections, 23 runs: 2 to 5 s each on 4 vCPUs (AMD EPYC), summing to 60 s.", "Its runs, timed or not, include those on the perfect crystal, and the semilocal search for the defect's structures."]}}